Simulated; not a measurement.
{"formula": "C28H22Cl2N4O8Re2", "space_group": "P-1", "property": "effective masses", "method": {"name": "r²SCAN+rVV10 without spin–orbit coupling or phonons, as the bare bands' conductivity masses, averaged over each edge's carriers at 300 K", "program": "The DFT code and BoltzTraP2 26.3.1"}, "notes": ["A carrier's mass is the harmonic mean over directions.", "The distance to the next band is the least at one k-point, among the states within 0.1 eV of the edge.", "A density-of-states mass gives the effective density of states at 300 K, and can lie under the conductivity mass where a band isn't parabolic.", "Spin–orbit coupling on its heavy atoms can change the masses markedly.", "Values are capped at 50 mₑ. A heavier mass is only rough, and the interpolation's noise can make it far too light.", "Coordinates of k are in the reciprocal axes of the conventional cell.", "The remaining notes are on the crystal's structure and ground state.", "In a crystal of molecules, the gap in r²SCAN+rVV10 was typically 35 to 45% narrower than by G₀W₀ in our tests."], "caution": "Some of these results are doubtful; see the notes after them.", "values": {"electron_mass_mₑ": 44, "electron_masses_by_direction_mₑ": {"at 28° from the normal to the bc plane": 26, "at 19° from the normal to the ac plane": "over 50", "at 14° from [101]": "over 50"}, "electron_density_of_states_mass_mₑ": 11, "effective_density_of_conduction_states_at_300_K_per_cm3": 9.8e+20, "conduction_bottom_at": "zone-boundary point k = (0.5, 0, 0)", "distance_to_the_next_conduction_band_eV": 0.03, "hole_mass_mₑ": "over 50", "hole_masses_by_direction_mₑ": {"at 9° from [1−10]": 38, "at 9° from the normal to the ab plane": "over 50", "along [110]": "over 50"}, "hole_density_of_states_mass_mₑ": 16, "effective_density_of_valence_states_at_300_K_per_cm3": 1.6e+21, "valence_top_at": "Γ", "distance_to_the_next_valence_band_eV": 0.03}, "structure": {"cell": {"a": 7.852, "b": 8.017, "c": 12.156, "alpha": 76.85, "beta": 78.39, "gamma": 89.33}, "sites": [["N", "2i", 0.0392, 0.0069, 0.2395], ["N", "2i", 0.205, 0.1201, 0.5771], ["H", "2i", 0.119, 0.374, 0.1073], ["H", "2i", 0.1584, 0.0975, 0.0638], ["H", "2i", 0.1592, 0.7303, 0.5237], ["H", "2i", 0.304, 0.0404, 0.1589], ["H", "2i", 0.294, 0.333, 0.182], ["H", "2i", 0.301, 0.6302, 0.8724], ["H", "2i", 0.3617, 0.3236, 0.4736], ["H", "2i", 0.3799, 0.8666, 0.3447], ["H", "2i", 0.3848, 0.7872, 0.0067], ["H", "2i", 0.4172, 0.3406, 0.8654], ["H", "2i", 0.4798, 0.1683, 0.3211], ["Re", "2i", 0.1056, 0.2331, 0.7254], ["C", "2i", 0.0193, 0.8934, 0.6931], ["C", "2i", 0.023, 0.2952, 0.8687], ["C", "2i", 0.0632, 0.632, 0.3417], ["C", "2i", 0.1503, 0.956, 0.5894], ["C", "2i", 0.1723, 0.2826, 0.1711], ["C", "2i", 0.1804, 0.1008, 0.149], ["C", "2i", 0.2081, 0.8607, 0.5085], ["C", "2i", 0.2655, 0.4253, 0.6785], ["C", "2i", 0.3203, 0.1926, 0.4816], ["C", "2i", 0.3285, 0.9369, 0.4098], ["C", "2i", 0.3845, 0.1053, 0.3963], ["C", "2i", 0.3885, 0.5728, 0.9279], ["C", "2i", 0.435, 0.6612, 0.0042], ["C", "2i", 0.4534, 0.4115, 0.9237], ["O", "2i", 0.0215, 0.671, 0.0427], ["O", "2i", 0.0478, 0.2639, 0.2821], ["O", "2i", 0.1679, 0.5495, 0.3817], ["O", "2i", 0.3657, 0.5399, 0.6484], ["Cl", "2i", 0.3171, 0.0431, 0.8173]], "relaxed_in": "r²SCAN+rVV10", "starting_structure": "a measured one from the Crystallography Open Database"}, "ground_state": {"method": "r²SCAN+rVV10", "program": "dft", "energy_above_hull_meV_per_atom": 229, "magnetic_order": "none"}, "notes_on_the_results": {"notes": ["Electrons, whose edge lies at the zone-boundary point k = (0.5, 0, 0): 26.3 mₑ at 28° from the normal to the bc plane, 58 at 19° from the normal to the ac plane and 74 at 14° from [101], with a harmonic mean of 43.7. Their density-of-states mass, with all bands and valleys, is 11.5 mₑ. At the edge's own wavevector, the next band lies 0.14 eV higher. Among the states within 0.1 eV of the edge, that vertical distance falls to about 0.03 eV.", "Holes, whose edge lies at Γ: 37.6 mₑ at 9° from [1−10], 130 at 9° from the normal to the ab plane and 420 along [110], with a harmonic mean of 83. Their density-of-states mass, with all bands and valleys, is 16.1 mₑ. At the edge's own wavevector, the next band lies 0.09 eV lower. Among the states within 0.1 eV of the edge, that vertical distance falls to about 0.03 eV.", "With spin–orbit coupling the valence top is at the zone-boundary point k = (0.5, 0.5, 0.5), so the holes' masses may differ from these."], "on_the_method": {"known_error": "We have no test on crystals of molecules or on bands as narrow as its electrons' and holes', whose masses depend strongly on the functional, and whose real carriers often hop as small polarons."}}, "run_times": {"this_property": ["r²SCAN+rVV10 single point with band energies, 5 runs (66 atoms, 18 k-points): from 17 s (bands at 1 k-point) to 2.4 min (bands at 320 k-points) on 16 vCPUs (Intel Xeon), summing to 6.1 min.", "BoltzTraP2, band interpolation and Boltzmann transport (66 atoms, 6 bands, 42 irreducible k-points): 2 s on 4 vCPUs (Intel Xeon).", "Together these used 98 vCPU-minutes."]}}